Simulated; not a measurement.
{"formula": "La2Co3RuP4", "space_group": "P-4m2", "property": "relaxed structure and formation energy", "method": {"name": "r²SCAN", "program": "dft", "known_error": "On compounds other than oxides and halides in our tests, it missed measured formation enthalpies by 0.06 eV per atom and volumes by 1.6% on average. Its competing phases and elements may have used any of our builds. Put on one zero, their energies agreed within 0.13 meV per atom in nine of ten, but about one magnetic run in fifty ended in another state."}, "notes": ["A learned potential took the relaxation's first steps, and DFT finished it. No distortion of lower symmetry was looked for, except any that an order of spins or orbitals brings, so the crystal may be unstable against one.", "The hull is built from a list of measured and predicted phases of these elements, in the same method. Most of those were relaxed by a learned potential and then loosely by DFT, which in a few left the potential's cell as it was.", "In our tests the cohesive energies of 22 transition metals missed by 0.4 eV per atom on average, and a compound carries its elements' errors in proportion.", "The states at the Fermi level are averaged over about 0.1 eV.", "A label such as Co1 counts that element's sites, in the structure's order.", "Our list of phases has no other structure of this formula, so none was compared.", "r²SCAN puts the magnetic metals Cr, Fe and Co too low in energy beside many of their compounds, so one that has been made can seem unstable, most of all where that element is among its competing phases. In our tests, the formation energies of CoSb, Co₂P, Zr₂Co, HfCo₂, FeGe, FeSi and Cr₃Si lay about 0.1 to 0.2 eV per atom above measured ones, but those of Pt's alloys with Cr or Fe (CrPt₃, FePt, FePt₃ and Fe₃Pt) lay about as far below."], "values": {"formation_energy_eV_per_atom": -0.975, "energy_above_hull_meV_per_atom": 71, "cohesive_energy_eV_per_atom": 5.16, "band_gap_eV": 0.0, "states_at_fermi_level_per_eV_per_atom": 0.44, "unenhanced_sommerfeld_coefficient_mJ_per_K2_per_mol_of_atoms": 1.05, "density_g_per_cm3": 7.35, "volume_Å3_per_atom": 15.35, "magnetic_order": "none", "dimensions_of_bonding": 3, "is_polar": false, "nearest_neighbours_Å": {"Co–P": 2.26, "Ru–P": 2.38, "La–P": 3.01}, "neighbours": {"La": "8 P (4 at 3.01 and 4 at 3.11 Å), 7 Co (4 at 3.11, 2 at 3.19 and 1 at 3.23 Å) and 2 Ru at 3.19 Å [1 more P at 3.71 Å]", "Co1": "4 P at 2.38 Å, 4 Ru at 2.86 Å and 4 La at 3.19 Å [CoP₄ tetrahedron, angles 106 to 117°]", "Co2": "5 P (4 at 2.26 and 1 at 2.44 Å) and 5 La (4 at 3.11 and 1 at 3.23 Å) [distorted CoP₅ square pyramid]", "Ru": "4 P at 2.38 Å, 4 Co at 2.86 Å and 4 La at 3.19 Å [RuP₄ tetrahedron, angles 106 to 117°]", "P1 and P2": "4 Co at 2.26 Å and 4 La at 3.01 Å", "P3": "3 Co (2 at 2.38 and 1 at 2.44 Å), 2 Ru at 2.38 Å and 4 La at 3.11 Å"}, "shortest_distances_of_other_pairs_Å": {"Co–Co": 3.5}, "lowest_mixture_of_other_formulas": [{"formula": "LaCo2P2", "space_group": "I4/mmm", "share_of_atoms": 0.75, "formation_energy_eV_per_atom": -1.01, "structure_is_from": "the Materials Project"}, {"formula": "LaRu2P2", "space_group": "I4/mmm", "share_of_atoms": 0.25, "formation_energy_eV_per_atom": -1.155, "structure_is_from": "the Materials Project"}], "energy_above_that_mixture_meV_per_atom": 71}, "structure": {"cell": {"a": 4.047, "c": 9.371}, "sites": [["La", "2g", 0, 0.5, 0.2626], ["Co", "1a", 0, 0, 0], ["Co", "2g", 0, 0.5, 0.6071], ["Ru", "1b", 0.5, 0.5, 0], ["P", "1c", 0.5, 0.5, 0.5], ["P", "1d", 0, 0, 0.5], ["P", "2g", 0, 0.5, 0.8671]], "relaxed_in": "r²SCAN", "before_relaxation": {"source": "a calculated one from the Alexandria database", "space_group": "P-4m2", "cell": {"a": 4.061, "c": 9.384}, "sites": [["La", "2g", 0, 0.5, 0.2626], ["Co", "1a", 0, 0, 0], ["Co", "2g", 0, 0.5, 0.6085], ["Ru", "1b", 0.5, 0.5, 0], ["P", "1c", 0.5, 0.5, 0.5], ["P", "1d", 0, 0, 0.5], ["P", "2g", 0, 0.5, 0.8653]]}}, "notes_on_the_results": {"notes": ["Through its 8 P, La shares faces with 4 La and 5 Co, edges with 4 La, 2 Co and 2 Ru, and corners with 4 La, 8 Co and 4 Ru. Through its 4 P, Co1 shares edges with 4 La and 4 Ru, and corners with 8 La and 8 Co (Co–P–Co 117 to 122°). Through its 5 P, Co2 shares faces with 5 La, edges with 4 Co, and corners with 4 La, 6 Co (Co–P–Co 122 to 127°) and 2 Ru. Through its 4 P, Ru shares edges with 4 La and 4 Co, and corners with 8 La, 4 Co and 4 Ru (Ru–P–Ru 117°).", "The formation energy is relative to double hcp La, ferromagnetic fcc Co (lower in r²SCAN than its usual form), hcp Ru and black P (measured enthalpies usually start from red P or else from white P, which lies higher).", "No lower state came from starting with parallel or opposed spins."]}, "run_times": {"relaxation_and_ground_state": ["The learned potential PET-OMat, first guess at the structure, which DFT may not use (10 atoms): 13 s on 4 vCPUs (AMD EPYC).", "r²SCAN single point, 12 runs (10 atoms): from 11 s (294 k-points, light settings) to 43 s (294 k-points, spin-polarised, light settings) on 4 vCPUs (AMD EPYC), summing to 4.3 min.", "r²SCAN single point, 7 runs (20 atoms, spin-polarised, light settings): from 19 s (196 k-points) to 35 s (192 k-points) on 16 vCPUs (AMD EPYC), summing to 3.0 min.", "r²SCAN relaxation (10 atoms, 256 k-points, 6 steps): 30 s on 4 vCPUs (AMD EPYC).", "r²SCAN relaxation (10 atoms, 576 k-points, 4 steps): 15 s on 16 vCPUs (AMD EPYC).", "r²SCAN single point with band energies (10 atoms, 294 k-points, bands at 148 k-points): 11 s on 16 vCPUs (AMD EPYC).", "Together these used 74 vCPU-minutes."]}}